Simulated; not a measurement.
{"layers_of": "dmap", "formula": "C5H12NO", "series": "Only the coverage changes.", "abbreviations": {"dmap": "1-dimethylamino-2-propoxide, C5H12NO"}, "face": "Ni(111)", "about": "Part of a network of reactions for the thermal atomic layer deposition of Ni on itself. The slab was cut from the crystal at rev-vdW-DF2's lattice (a = 3.497 Å), and is 6.1 Å thick, with its lowest 50% of atoms held. It's a magnet in rev-vdW-DF2, with up to 0.7 μB on an atom, and the learned potentials that proposed its structures take no spin. In rev-vdW-DF2's tests of this slab with Cl, CO and an adatom, a finer k-mesh than the energies' moved an energy of adsorption by up to 0.01 eV (0.8%), a wider cell (where the site was the same) by 0.007 eV (0.4%), and more held layers by 0.01 eV (0.6%), where the percentages are of those energies' mean size. r²SCAN+rVV10 makes the clean slab a stronger magnet than rev-vdW-DF2 does (0.81 μB an atom against 0.65), and can stand apart on it: counted from CH₄ and H₂, it puts a C atom 0.48 eV higher, against at most 0.13 on the pure metals without spin.", "method": "Plane-wave PAW DFT in our DFT code. rev-vdW-DF2 made the structures and vibrations, from starts that learned potentials proposed, and r²SCAN+rVV10, optB88-vdW and RPBE are single points on those structures. optB88-vdW is close kin to rev-vdW-DF2, so their agreement shows little. RPBE has no dispersion, so it binds large fragments too weakly, to the slab and to each other. A star marks what is adsorbed. Energies are electronic, with no zero-point energy unless they say so. PET-MAD ran with D3 dispersion. The slab is Ni100, with its lowest 50 atoms held, in a cell of 1.32 nm² by 27.5 Å, with a dipole correction. Its k-mesh is 2×2 shifted for structures and 2×2 shifted for energies, which are extrapolated from a Gaussian smearing of 0.2 eV. Each energy had a search for lower electronic states. rev-vdW-DF2's also tested for a magnet, and the other methods have spin only where it found one. Each layer is the lowest that was found with every copy whole and touching the slab, and with no atom of the slab over about 1.8 Å from its site. It has to repeat with the cell, so an order that doesn't fit is missed. Copies may not come within bonding distance, of about 1.25 single bonds, except by metal, Si or B atoms, or as bare P. Nothing here tests a layer against breaking up, or against a compound of the film. The cell holds only a few copies, and some counts can't pack evenly in it. So where the binding jumps, and by how much, depends on the cell as well as on the ligand. ", "known_errors": ["Against 9 binding energies of H, O and small molecules on Ru, Rh and Ir, derived from measurements, the mean absolute error was 0.33 eV (29% of the mean size) in rev-vdW-DF2, 0.49 (43%) in r²SCAN+rVV10, 0.33 (29%) in optB88-vdW and 0.29 (25%) in RPBE. In rev-vdW-DF2, all of them were too strong. RPBE's error is mostly that of NH₃ and two alkanes, which it binds too weakly or not at all. In rev-vdW-DF2, 7 differences between them of over 0.2 eV (0.61 on average) were 25% off, and 100% had the right sign. So rev-vdW-DF2 missed our pass mark (0.2 eV and 25%, with differences under 50% off and 85% right in sign). Trends between faces are barely tested. No measured case had a halogen, a precursor or a large ligand, or was on Mo or a compound.", "Against the 7 densest layers seen in vacuum on Ru and Rh, the mean absolute error was 0.10 of a layer (17% of the mean size) in rev-vdW-DF2, 0.14 (23%) in r²SCAN+rVV10, 0.10 (17%) in optB88-vdW and 0.08 (14%) in RPBE. Ours end where one more molecule binds by under 30 kT, partly at assumed temperatures, and Cl's and Br's were 56% and 31% too dense in rev-vdW-DF2, though slow sticking may limit the measured ones. Against 2 measured falls of binding with coverage on Ru, the mean absolute error was 0.18 eV (41% of the mean size) in rev-vdW-DF2, 0.15 (34%) in r²SCAN+rVV10, 0.18 (40%) in optB88-vdW and 0.07 (16%) in RPBE. So rev-vdW-DF2 met our pass mark (20% in the layers, and 0.2 eV and 50% in the falls). No measured case was of a large ligand, or on Mo or a compound.", "For 42 random fragments and faces, a search twice as long from another seed differed by 0.010 eV a copy on average over 216 counts (4% of their mean change with coverage), and 0.24 at worst, where no atom of the slab had moved by over 0.8 Å. Where one had, it was 0.037 eV a copy on average over 69 counts (11% of their mean change with coverage), and 0.23 at worst.", "In 54 random cases with no spin in the narrower cells, VASP's r²SCAN+rVV10 gave the changes in a copy's mean energy with coverage within 0.011 eV of this program's on average (2.4% of their mean size), and 0.05 eV at worst."], "search": "At each count the learned potential PET-MAD began 80 to 112 relaxations, of ordered and random arrangements and of changes to the lowest. Another learned potential also ranked the lowest, with short anneals. DFT relaxed up to 5 of each count, and a lower one may exist.", "reaction": "5 CH4(g) + H2O(g) + NH3(g) → dmap* + 6.5 H2(g)", "how_to_read": "A further copy's energy is the mean for those added since the row before. Structures have z from the clean slab's highest atom, and leave out H. Distances between copies leave out H.", "clean_face_in_rev-vdW-DF2": {"sides_Å": [[12.36, 0.0], [-6.18, 10.71]], "repeats_of_its_smallest_cell": 25, "work_function_eV": 5.34, "highest_atoms_Å": "Ni 1.24 0.71 -2.00; Ni 0.00 2.85 -2.00; Ni -1.23 5.00 -2.00; Ni -2.47 7.14 -2.00; Ni -3.71 9.28 -2.00; Ni 3.71 0.71 -2.00; Ni 2.47 2.85 -2.00; Ni 1.24 5.00 -2.00; Ni 0.00 7.14 -2.00; Ni -1.24 9.28 -2.00; Ni 6.18 0.71 -2.00; Ni 4.95 2.85 -2.00; Ni 3.71 5.00 -2.00; Ni 2.47 7.14 -2.00; Ni 1.24 9.28 -2.00; Ni 8.66 0.71 -2.00; Ni 7.42 2.85 -2.00; Ni 6.18 5.00 -2.00; Ni 4.95 7.14 -2.00; Ni 3.71 9.28 -2.00; Ni 11.13 0.71 -2.00; Ni 9.89 2.85 -2.00; Ni 8.66 5.00 -2.00; Ni 7.42 7.14 -2.00; Ni 6.18 9.28 -2.00; Ni 0.00 0.00 0.00; Ni -1.24 2.14 0.00; Ni -2.48 4.28 0.00; Ni -3.71 6.43 0.00; Ni -4.95 8.57 0.00; Ni 2.47 0.00 0.00; Ni 1.23 2.14 0.00; Ni 0.00 4.28 0.00; Ni -1.24 6.43 0.00; Ni -2.47 8.57 0.00; Ni 4.94 0.00 0.00; Ni 3.71 2.14 0.00; Ni 2.47 4.28 0.00; Ni 1.23 6.43 0.00; Ni 0.00 8.57 0.00; Ni 7.42 0.00 0.00; Ni 6.18 2.14 0.00; Ni 4.94 4.28 0.00; Ni 3.71 6.43 0.00; Ni 2.47 8.57 0.00; Ni 9.89 0.00 0.00; Ni 8.65 2.14 0.00; Ni 7.42 4.28 0.00; Ni 6.18 6.43 0.00; Ni 4.94 8.57 0.00"}, "layers": [{"copies": 1, "per_nm²": 0.8, "each_further_copy_eV": {"rev-vdW-DF2": 3.03, "r²SCAN+rVV10": 3.01, "optB88-vdW": 2.85, "RPBE": 5.92, "range": "3.07 eV, 83% of their mean size (0.18 eV without RPBE)", "signs": "agree"}, "in_rev-vdW-DF2": {"copies_by_their_bonds": {"N to 1 Ni; O to 3 Ni": 1}, "bonds_to_the_slab_Å": {"N–Ni": "2.16", "O–Ni": "1.95 to 1.98"}, "mean_bader_charge_e": -0.43, "work_function_eV": 4.13, "moment_of_the_cell_μB": {"clean": 64.57, "with_it": 64.45}, "largest_move_of_a_slab_atom_Å": 0.25, "structure_Å": "C 2.78 -1.53 3.35; C 3.63 -0.44 2.71; O 3.70 -0.65 1.29; C 3.02 0.93 2.98; N 3.72 2.11 2.41; C 3.00 3.31 2.90; C 5.11 2.18 2.93"}}, {"copies": 2, "per_nm²": 1.5, "each_further_copy_eV": {"rev-vdW-DF2": 3.28, "r²SCAN+rVV10": 3.22, "optB88-vdW": 3.04, "RPBE": 6.31, "range": "3.27 eV, 83% of their mean size (0.24 eV without RPBE)", "signs": "agree"}, "mean_of_all_copies_eV": {"rev-vdW-DF2": 3.15, "r²SCAN+rVV10": 3.11, "optB88-vdW": 2.94, "RPBE": 6.12}, "in_rev-vdW-DF2": {"copies_by_their_bonds": {"N to 1 Ni; O to 3 Ni": 2}, "bonds_to_the_slab_Å": {"N–Ni": "2.19 to 2.20", "O–Ni": "1.96 to 2.00"}, "to_the_nearest_other_copy_Å": "4.02", "mean_bader_charge_e": -0.49, "work_function_eV": 3.39, "moment_of_the_cell_μB": {"clean": 64.57, "with_it": 64.38}, "largest_move_of_a_slab_atom_Å": 0.23, "structure_Å": "C 1.41 13.41 3.33; C 0.94 12.10 2.72; O 1.19 12.10 1.31; C -0.55 11.89 2.99; N -1.17 10.67 2.43; C -2.57 10.63 2.92; C -0.48 9.46 2.94; C 3.88 4.97 3.35; C 4.79 6.02 2.73; O 4.92 5.79 1.32; C 4.21 7.41 2.98; N 4.95 8.56 2.41; C 4.25 9.78 2.88; C 6.33 8.60 2.95"}}, {"copies": 3, "per_nm²": 2.3, "each_further_copy_eV": {"rev-vdW-DF2": 3.65, "r²SCAN+rVV10": 3.52, "optB88-vdW": 3.36, "RPBE": 6.87, "range": "3.51 eV, 81% of their mean size (0.29 eV without RPBE)", "signs": "agree"}, "mean_of_all_copies_eV": {"rev-vdW-DF2": 3.32, "r²SCAN+rVV10": 3.25, "optB88-vdW": 3.08, "RPBE": 6.37}, "in_rev-vdW-DF2": {"copies_by_their_bonds": {"N to 1 Ni; O to 3 Ni": 3}, "bonds_to_the_slab_Å": {"N–Ni": "2.22 to 2.24", "O–Ni": "1.95 to 2.03"}, "to_the_nearest_other_copy_Å": "3.66 to 3.77", "mean_bader_charge_e": -0.53, "work_function_eV": 2.9, "moment_of_the_cell_μB": {"clean": 64.57, "with_it": 64.42}, "largest_move_of_a_slab_atom_Å": 0.22, "structure_Å": "C 1.48 7.08 3.59; C 1.03 8.25 2.73; O 1.21 7.94 1.34; C 1.81 9.52 3.06; N 1.30 10.77 2.45; C 2.22 11.84 2.87; C -0.04 11.09 2.97; C -1.65 4.26 3.58; C -0.95 3.20 2.74; O -1.17 3.47 1.36; C 0.55 3.19 3.04; N 1.32 2.09 2.43; C 2.72 2.26 2.88; C 0.85 0.79 2.93; C 9.62 7.87 3.49; C 8.31 7.80 2.73; O 8.56 7.86 1.33; C 7.54 6.52 3.04; N 6.18 6.44 2.45; C 5.58 5.18 2.92; C 5.34 7.55 2.92"}}, {"copies": 4, "per_nm²": 3.0, "each_further_copy_eV": {"rev-vdW-DF2": 4.79, "r²SCAN+rVV10": 5.19, "optB88-vdW": 4.47, "RPBE": 7.17, "range": "2.70 eV, 50% of their mean size (0.72 eV without RPBE)", "signs": "agree"}, "mean_of_all_copies_eV": {"rev-vdW-DF2": 3.69, "r²SCAN+rVV10": 3.73, "optB88-vdW": 3.43, "RPBE": 6.57}, "in_rev-vdW-DF2": {"copies_by_their_bonds": {"N to 1 Ni; O to 3 Ni": 2, "O to 2 Ni": 2}, "bonds_to_the_slab_Å": {"N–Ni": "2.17 to 2.18", "O–Ni": "1.95 to 2.08"}, "to_the_nearest_other_copy_Å": "3.09 to 3.57", "mean_bader_charge_e": -0.53, "work_function_eV": 3.23, "moment_of_the_cell_μB": {"clean": 64.57, "with_it": 64.69}, "largest_move_of_a_slab_atom_Å": 0.23, "structure_Å": "C 1.10 8.28 3.83; C 2.02 8.49 2.64; O 1.41 7.95 1.43; C 3.39 7.86 2.89; N 4.60 8.56 2.37; C 5.77 7.82 2.89; C 4.67 9.93 2.92; C -2.80 6.82 3.39; C -2.26 5.58 2.69; O -2.44 5.70 1.28; C -0.78 5.40 2.99; N -0.14 4.20 2.40; C 1.25 4.16 2.92; C -0.84 2.98 2.86; C -1.71 10.83 2.87; C -2.95 11.70 2.85; O -3.45 11.95 1.52; C -4.07 11.06 3.67; N -3.68 10.72 5.03; C -3.36 11.90 5.83; C -4.70 9.91 5.68; C 7.73 1.61 3.41; C 7.17 2.84 2.70; O 8.05 3.26 1.66; C 6.96 4.00 3.68; N 5.81 3.76 4.56; C 4.58 4.30 3.98; C 6.01 4.29 5.90"}}, {"copies": 5, "per_nm²": 3.8, "each_further_copy_eV": {"rev-vdW-DF2": 4.86, "r²SCAN+rVV10": 4.87, "optB88-vdW": 4.55, "RPBE": 7.48, "range": "2.93 eV, 54% of their mean size (0.32 eV without RPBE)", "signs": "agree"}, "mean_of_all_copies_eV": {"rev-vdW-DF2": 3.92, "r²SCAN+rVV10": 3.96, "optB88-vdW": 3.65, "RPBE": 6.75}, "in_rev-vdW-DF2": {"copies_by_their_bonds": {"O to 3 Ni": 3, "O to 2 Ni": 1, "N to 1 Ni; O to 3 Ni": 1}, "bonds_to_the_slab_Å": {"N–Ni": "2.15", "O–Ni": "1.96 to 2.04"}, "to_the_nearest_other_copy_Å": "3.36 to 3.56", "mean_bader_charge_e": -0.54, "work_function_eV": 3.23, "moment_of_the_cell_μB": {"clean": 64.57, "with_it": 64.89}, "largest_move_of_a_slab_atom_Å": 0.19, "structure_Å": "C 9.00 5.13 3.21; C 8.03 6.17 2.69; O 7.45 5.75 1.43; C 6.92 6.57 3.67; N 7.39 6.81 5.05; C 6.69 7.93 5.68; C 7.27 5.63 5.89; C 0.83 0.38 3.41; C 0.50 1.70 2.75; O 0.05 1.47 1.40; C -0.58 2.51 3.48; N -0.37 2.58 4.93; C 0.86 3.25 5.30; C -1.50 3.21 5.60; C 0.01 6.69 3.16; C -0.70 7.98 2.79; O -1.19 7.85 1.43; C -1.84 8.42 3.71; N -1.41 8.82 5.06; C -2.28 9.86 5.62; C -1.39 7.70 6.00; C 4.42 8.72 2.79; C 3.34 9.76 2.81; O 2.68 9.86 1.53; C 2.34 9.39 3.92; N 2.97 9.30 5.24; C 3.35 10.61 5.76; C 2.11 8.61 6.18; C 3.53 4.79 3.35; C 4.01 3.50 2.72; O 3.75 3.53 1.32; C 5.50 3.28 2.95; N 6.08 2.06 2.34; C 7.49 1.96 2.78; C 5.38 0.87 2.84"}}, {"copies": 6, "per_nm²": 4.5, "each_further_copy_eV": {"rev-vdW-DF2": 6.88, "r²SCAN+rVV10": 7.32, "optB88-vdW": 6.52, "RPBE": 10.6, "range": "4.08 eV, 52% of their mean size (0.80 eV without RPBE)", "signs": "agree"}, "mean_of_all_copies_eV": {"rev-vdW-DF2": 4.42, "r²SCAN+rVV10": 4.52, "optB88-vdW": 4.13, "RPBE": 7.39}, "in_rev-vdW-DF2": {"copies_by_their_bonds": {"O to 2 Ni": 2, "O to 3 Ni": 2, "O to 1 Ni": 1, "N to 1 Ni; O to 2 Ni": 1}, "bonds_to_the_slab_Å": {"N–Ni": "2.09", "O–Ni": "1.89 to 2.09"}, "to_the_nearest_other_copy_Å": "3.04 to 3.29", "mean_bader_charge_e": -0.53, "work_function_eV": 3.41, "moment_of_the_cell_μB": {"clean": 64.57, "with_it": 65.19}, "largest_move_of_a_slab_atom_Å": 0.32, "structure_Å": "C 8.01 2.55 2.97; C 7.53 3.97 3.25; O 7.72 4.81 2.12; C 8.22 4.51 4.53; N 7.41 4.47 5.74; C 7.03 3.12 6.12; C 8.14 5.09 6.84; C 0.73 1.85 2.89; C -0.41 0.87 2.89; O -1.05 0.87 1.59; C -1.44 1.10 4.03; N -1.01 0.52 5.31; C -0.31 1.45 6.18; C -2.09 -0.10 6.06; C -1.46 4.73 2.73; C -0.12 5.42 2.79; O 0.72 5.09 1.67; C 0.53 5.10 4.16; N -0.17 5.83 5.23; C -0.49 5.02 6.39; C 0.46 7.07 5.63; C -2.31 7.85 3.29; C -3.58 8.47 2.76; O -3.75 8.02 1.39; C -4.80 8.08 3.58; N -4.57 8.19 5.03; C -5.77 7.79 5.75; C -4.16 9.53 5.44; C 0.18 10.23 3.99; C 0.76 9.43 2.82; O 0.25 9.85 1.54; C 2.27 9.51 2.88; N 2.99 8.42 2.20; C 4.42 8.61 2.51; C 2.66 7.13 2.82; C 3.95 1.07 2.85; C 4.61 2.42 2.78; O 4.86 2.74 1.39; C 3.85 3.59 3.42; N 4.07 3.66 4.86; C 4.21 5.01 5.39; C 3.19 2.88 5.71"}}], "denser_layers": "The search stopped once further copies bound over 3.5 eV more weakly than a lone one on PET-MAD. Beyond 5 in the cell further copies bind over 3.5 eV more weakly than a lone one in rev-vdW-DF2, so those rows are forced packings. A real layer may saturate well before that.", "whether_the_methods_agree_on_further_copies": {"margin_eV": 0.05, "on_each_member's_sign": {"agree": 6, "disagree": 0}, "on_each_pair's_order": {"agree": 14, "disagree": 1}}, "run_times": ["a search for a fragment's layers with the learned potential PET-MAD (214 atoms): 4,830 s on 16 vCPUs (AMD EPYC).", "anneals by molecular dynamics, and relaxations with a learned potential, and not DFT, 6 runs (119 to 214 atoms): 90 to 189 s each on one shared H100.", "relaxations with a learned potential, and not DFT, 6 runs (119 to 214 atoms): 2 to 6 s each on one shared H100.", "rev-vdW-DF2 relaxation of a slab in our DFT code, 27 runs (100 to 214 atoms): 352 to 2,214 s each on 16 vCPUs (AMD EPYC, Intel Xeon).", "rev-vdW-DF2 single point on a slab in our DFT code, with a search for lower electronic states, 8 runs (100 to 214 atoms): 313 to 764 s each on 16 vCPUs (AMD EPYC, Intel Xeon).", "r²SCAN+rVV10 single point on a slab in our DFT code, with a search for lower electronic states, 7 runs (100 to 214 atoms): 868 to 2,082 s each on 16 vCPUs (AMD EPYC, Intel Xeon).", "optB88-vdW single point on a slab in our DFT code, with a search for lower electronic states, 7 runs (100 to 214 atoms): 344 to 916 s each on 16 vCPUs (AMD EPYC, Intel Xeon).", "RPBE single point on a slab in our DFT code, with a search for lower electronic states, 7 runs (100 to 214 atoms): 281 to 1,487 s each on 16 vCPUs (AMD EPYC, Intel Xeon)."]}